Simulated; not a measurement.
{"formula": "PbNi2F9", "space_group": "C2", "property": "electric field gradients and quadrupole couplings", "method": {"name": "r²SCAN+U (U = 2.4 eV on Ni)", "program": "our DFT code", "known_error": "In our tests on 74 crystals, none a known magnet or with a U, 83 quadrupole couplings lay typically 10% from the measured ones, but small ones can be far off, and in four salts with nearly degenerate d orbitals Fe's Mössbauer splittings were mostly 1.6 to 3 times too large."}, "notes": ["The gradients are for atoms at rest. Vzz is the tensor's principal value of largest size. A coupling is the size of eQVzz/h, for the isotope's tabulated quadrupole moment Q (Stone, IAEA, INDC(NDS)-0833, 2021). A site's number counts its element's sites in the structure's order.", "Spin–orbit coupling is left out, which can move the gradients at and beside Pb. In our tests it moved some heavy elements' by next to nothing, and Bi's in Bi₂Se₃ by over half.", "We haven't compared a gradient at Pb with measurement, so the known error doesn't cover it.", "The gradients are those of the magnetic state, whose order, uneven filling of the orbitals or slight distortion can give a site a gradient or an asymmetry that the structure's symmetry forbids. Where it makes a site's atoms differ, the largest is given. An NQR line leaves out the hyperfine field of that order, which would split it.", "The remaining notes are on the crystal's structure and ground state.", "In our tests on five chlorides and bromides, the gap in r²SCAN with a U was up to 1.5 eV too narrow. We have tested no fluoride, whose gap may be several eV too narrow.", "r²SCAN+U can choose the wrong magnetic order, or give one to a crystal that really has none.", "With a U, an order of the d orbitals can distort a crystal far more than it really does."], "caution": "Some of these results are doubtful; see the notes after them.", "values": {"sites": {"Pb": {"Vzz_1e21_V_per_m2": -15.7, "asymmetry": 0.46}, "Ni1": {"Vzz_1e21_V_per_m2": -2.25, "asymmetry": 0.55, "Vzz_axis": "towards a neighbouring F", "isotope": "61Ni", "quadrupole_coupling_size_MHz": 8.83, "highest_NQR_line_MHz": 4.63}, "Ni2": {"Vzz_1e21_V_per_m2": -11.0, "asymmetry": 0.33, "Vzz_axis": "towards a neighbouring F", "isotope": "61Ni", "quadrupole_coupling_size_MHz": 43.0, "highest_NQR_line_MHz": 21.9}, "F1": {"Vzz_1e21_V_per_m2": 14.7, "asymmetry": 0.33}, "F2": {"Vzz_1e21_V_per_m2": 14.0, "asymmetry": 0.37}, "F3": {"Vzz_1e21_V_per_m2": 20.1, "asymmetry": 0.26}, "F4": {"Vzz_1e21_V_per_m2": 22.0, "asymmetry": 0.2}, "F5": {"Vzz_1e21_V_per_m2": 17.4, "asymmetry": 0.41}, "F6": {"Vzz_1e21_V_per_m2": 17.7, "asymmetry": 0.27}, "F7": {"Vzz_1e21_V_per_m2": 17.2, "asymmetry": 0.36}, "F8": {"Vzz_1e21_V_per_m2": 16.1, "asymmetry": 0.31}, "F9": {"Vzz_1e21_V_per_m2": 16.8, "asymmetry": 0.25}, "F10": {"Vzz_1e21_V_per_m2": 17.3, "asymmetry": 0.24}}}, "structure": {"cell": {"a": 16.638, "b": 4.887, "c": 8.644, "beta": 120.85}, "sites": [["Pb", "4c", 0.2479, 0, 0.2463], ["Ni", "4c", 0.0717, 0.0066, 0.7388], ["Ni", "4c", 0.0738, 0.5092, 0.2403], ["F", "2a", 0, 0.6469, 0], ["F", "2b", 0, 0.1436, 0.5], ["F", "4c", 0.0038, 0.6773, 0.3196], ["F", "4c", 0.0047, 0.202, 0.1864], ["F", "4c", 0.1522, 0.8166, 0.3107], ["F", "4c", 0.1542, 0.8634, 0.9886], ["F", "4c", 0.1552, 0.3381, 0.1749], ["F", "4c", 0.1615, 0.3203, 0.8232], ["F", "4c", 0.1627, 0.8337, 0.6806], ["F", "4c", 0.1662, 0.3597, 0.4935]], "relaxed_in": "r²SCAN+U (U = 2.4 eV on Ni)", "starting_structure": "a calculated one, made by putting other elements into a structure from the Materials Project or the Crystallography Open Database and relaxing it with the learned potential PET-OMat"}, "ground_state": {"method": "r²SCAN+U", "program": "our DFT code", "energy_above_hull_meV_per_atom": 59, "magnetic_order": "antiferromagnetic"}, "notes_on_the_results": {"notes": ["By Löwdin's projections, Ni1's d orbitals hold 8.10 electrons, and dxy + dx²−y² − (dxz + dyz)/2 − dz² is −0.01, with z along the axis of Vzz; Ni2's d orbitals hold 7.96 electrons, and dxy + dx²−y² − (dxz + dyz)/2 − dz² is −0.34, with z along the axis of Vzz. These counts move charge from anions to cations, so they compare only between sites with like neighbours, and to about 0.03 electron. A positive imbalance makes Vzz more positive, but uneven p orbitals, which aren't counted, often outweigh it.", "The gradient at Ni1 and Ni2 is less sure than the known error says. In our repeats of gradients over 0.3 × 10²¹ V/m² that passed our other checks, our DFT code's and VASP's sizes differed by over a quarter at 17 of 48 sites of Ni and 12 of 44 of Ir, against 4% of all others.", "The remaining notes are on the crystal's structure and ground state.", "The crystal's relaxation began in space group P321 with 12 atoms in the primitive cell, and didn't keep that symmetry.", "Against the structure on which the magnetic orders were first compared, the lowest one's relaxation strains the crystal by up to 1.5% and shifts atoms by up to 0.12 Å.", "The electrons with a U may settle in several states, and this is the lowest that a search found in this cell.", "The ground state's band edges weren't searched for again with spin–orbit coupling, so its gap with that may be too wide."]}, "run_times": {"this_property": ["Our DFT code, r²SCAN+U single point with electric field gradients (48 atoms, 288 k-points, spin-polarised): 56 min on 16 vCPUs (Intel Xeon).", "Our DFT code, r²SCAN+U single point (48 atoms, 288 k-points, spin-polarised): 15 min on 32 vCPUs (Intel Xeon).", "Together these used 23 vCPU-hours."]}}